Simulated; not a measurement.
{"formula": "Ag2TeO4", "space_group": "C2/c", "property": "Bader charges", "method": {"name": "r²SCAN, with Bader's analysis of the density", "program": "our DFT code", "known_error": "In our tests on over 100 crystals, our DFT code's and VASP's mean charges of an element differed by 0.01 e in the median, and by about 0.3 e at most, in perchlorates, where our DFT code's match a calculation with all the electrons."}, "notes": ["Sites are numbered by element in the order of the structure's list, and are given only where an element's atoms differ by 0.05 e or more.", "A Bader charge is not an oxidation state: in a salt it's usually smaller, and in an alloy it also counts how the atoms share the space.", "Our own script averages the atoms' charges, and gives any maximum of the density on a bond between two like atoms of a non-metal or metalloid to those atoms.", "The values leave out spin–orbit coupling.", "The remaining notes are on the crystal's structure and ground state.", "r²SCAN puts Cu's and Ag's filled d levels too high, so such a compound's gap is typically 0.8 to 1.5 eV too narrow, and can close."], "caution": "The crystal's structure or ground state is in some doubt; see the notes after the results.", "values": {"mean_charges_e": {"Ag": 0.68, "Te": 3.37, "O": -1.18}, "charges_of_unlike_sites_e": {"Ag1": 0.69, "Ag2": 0.62, "Ag3": 0.7, "Ag4": 0.7, "O1": -1.23, "O2": -1.16, "O3": -1.23, "O4": -1.14, "O5": -1.2, "O6": -1.15}, "mean_basin_volumes_Å3": {"Ag": 18.6, "Te": 8.7, "O": 12.4}}, "structure": {"cell": {"a": 8.994, "b": 9.294, "c": 13.72, "beta": 90.92}, "sites": [["Ag", "4e", 0, 0.0404, 0.25], ["Ag", "4e", 0, 0.7194, 0.25], ["Ag", "8f", 0.1335, 0.3522, 0.5679], ["Ag", "8f", 0.1774, 0.4399, 0.3252], ["Te", "4a", 0, 0, 0], ["Te", "8f", 0.2064, 0.2932, 0.1042], ["O", "8f", 0.0423, 0.1548, 0.0961], ["O", "8f", 0.0842, 0.4396, 0.1504], ["O", "8f", 0.1213, 0.0756, 0.8927], ["O", "8f", 0.1604, 0.1125, 0.5469], ["O", "8f", 0.1645, 0.3454, 0.9665], ["O", "8f", 0.2363, 0.2862, 0.7749]], "relaxed_in": "r²SCAN", "starting_structure": "a calculated one from the Materials Project"}, "ground_state": {"method": "r²SCAN", "program": "our DFT code", "energy_above_hull_meV_per_atom": 0, "magnetic_order": "none"}, "notes_on_the_results": {"notes": ["The remaining notes are on the crystal's structure and ground state.", "The ground state's band edges weren't searched for again with spin–orbit coupling, so its gap with that may be too wide."]}, "run_times": {"this_property": ["Our DFT code, r²SCAN single point with Bader charges (42 atoms, 72 k-points): 36 s on 16 vCPUs (AMD EPYC)."]}}